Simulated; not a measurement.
{"formula": "K2PdF5", "space_group": "P4/mmm", "property": "effective masses", "method": {"name": "r²SCAN without spin–orbit coupling or phonons, as the bare bands' conductivity masses, averaged over each edge's carriers at 300 K", "program": "The DFT code and BoltzTraP2 26.3.1", "known_error": "We have no test on magnets, whose masses depend strongly on the functional."}, "notes": ["A carrier's mass is the harmonic mean over directions.", "The distance to the next band is the least at one k-point, among the states within 0.1 eV of the edge.", "The masses are averaged over magnetic domains.", "The moments are held in their order, which a real crystal may have lost at 300 K. Another order, even of nearly the same energy, can halve or double a heavy mass.", "The remaining notes are on the crystal's structure and ground state.", "r²SCAN can choose the wrong magnetic order, or give one to a crystal that really has none."], "caution": "Some of these results are doubtful; see the notes after them.", "values": {"electron_mass_mₑ": 1.6, "electron_masses_by_direction_mₑ": {"in the ab plane": 4.8, "along c": 0.67}, "electron_density_of_states_mass_mₑ": 9.5, "effective_density_of_conduction_states_at_300_K_per_cm3": 7.4e+20, "distance_to_the_next_conduction_band_of_its_spin_eV": 0.0, "hole_mass_mₑ": 0.49, "hole_masses_by_direction_mₑ": {"in the ab plane": 27, "along c": 0.16}, "hole_density_of_states_mass_mₑ": 4.4, "effective_density_of_valence_states_at_300_K_per_cm3": 2.3e+20, "distance_to_the_next_valence_band_of_its_spin_eV": 1.21}, "structure": {"cell": {"a": 5.817, "c": 4.176}, "sites": [["K", "2e", 0, 0.5, 0.5], ["Pd", "1a", 0, 0, 0], ["F", "1b", 0, 0, 0.5], ["F", "4j", 0.2379, 0.2379, 0]], "relaxed_in": "r²SCAN", "starting_structure": "a calculated one from the Alexandria database"}, "ground_state": {"method": "r²SCAN", "program": "dft", "energy_above_hull_meV_per_atom": 27, "magnetic_order": "antiferromagnetic"}, "notes_on_the_results": {"notes": ["The gap of these bands, 1.10 eV, is well under HSE06's, 2.80, so a light band's mass is probably too light.", "The magnetic cell is twice as large as the crystal's primitive cell. That folds the bands, so the next band can be the same one, brought from another wavevector.", "The remaining notes are on the crystal's structure and ground state.", "Without a U, the gap in r²SCAN of a compound with moments on an open d shell can be several times too narrow."]}, "run_times": {"this_property": ["r²SCAN single point with band energies, 7 runs (16 atoms, 160 k-points, spin-polarised): from 10 s (bands at 1 k-point) to 36 s (bands at 270 k-points) on 16 vCPUs, summing to 2.6 min.", "BoltzTraP2, band interpolation and Boltzmann transport (16 atoms, 8 bands, 759 irreducible k-points): 19 s on 4 vCPUs (AMD EPYC).", "Together these used 43 vCPU-minutes."]}}